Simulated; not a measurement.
{"material": "amorphous SiO₂/largely crystalline HfO₂ with an oxide layer of 75% Sr and 25% Y", "family": "dipole layers between amorphous silica and largely crystalline hafnia", "design": {"dopant": "Y", "codopant": "Sr", "share": 75}, "added_cations_1e14_per_cm2": {"Sr": 5.44, "Y": 1.81}, "method": "Learned potentials made this structure. NEP89 quenched the two films, and PET-MAD relaxed them, and then, with every mass set to 25 u, melted the middle of the stack at 5000 K, held it at 3200 K for 4.5 ps, cooled it to 1400 K in 9 ps and then to 100 K, and relaxed it. r²SCAN at 500 eV (PAW, Γ point, dipole correction) then relaxed it for up to 12 steps, towards 0.12 eV/Å. Atoms tagged 0 stayed where the potentials put them, and those tagged 2 moved as one body. The undoped stacks' and crystalline oxides' values were calculated beforehand in the DFT code, with the same PAW files. A threshold shift is the vacuum step of a blank, which is the same stack with a layer of HfO₂, less this stack's.", "check_against_measurements": "This method missed its check: for six elements, differences between mean shifts were 0.32 V off, where 0.25 was allowed and predicting no change gives 0.44. That supports a large change's direction, and not its size. The other quantities are unchecked. Measured with Sr alone, in other stacks: the most negative of five caps of unknown dose (Kirsch et al., Applied Physics Letters, 2008), whose shifts were 0.25 to 0.6 V in size (Sivasubramani et al., VLSI Symposium 2007). Measured with Y alone, in other stacks: −0.14 V for 0.1 nm of its oxide, and −0.22 V for 0.7 nm (Zheng et al., IEEE Transactions on Electron Devices, 2022).", "limits": "There is no silicon channel, gate metal or fixed charge, and the layer was put at the interface by hand. The potentials have no explicit long-range electrostatics. PET-MAD's energies favour large dipoles more than r²SCAN's do, so it probably exaggerates differences between layers. The slab's free faces can set its gap. The melt's height is fixed by an assumed volume for each oxide, which the added thickness mostly repeats.", "note": "This is one small glass. Its step scatters from glass to glass by 0.6 to 1.2 V, depending on the layer, so only the mean of many is a prediction. A state's shares are as the DFT code divides it among the atoms, and another division would give other shares.", "zero_of_the_shifts": "The blank only adds HfO₂ to HfO₂, which should shift nothing, yet its vacuum step lies 0.26 ± 0.05 V from that of the stack with no layer, for an unknown cause. So the zero of these shifts is unsure by about that much, and those from the blank were mostly more negative than the measured ones.", "threshold_shift_of_all_cells_V": {"mean": -1.021, "standard_error": 0.069, "cells": 126, "mean_from_the_stack_with_no_layer": -0.76}, "r2SCAN": {"vacuum_step_hafnia_less_silica_eV": -0.045, "slab_gap_eV": 4.119, "highest_filled_state_shares": {"O": 0.94, "Si": 0.0, "Hf": 0.03, "Sr": 0.02, "Y": 0.0}, "lowest_empty_state_shares": {"O": 0.66, "Si": 0.12, "Hf": 0.02, "Sr": 0.19, "Y": 0.02}, "threshold_shift_V": -1.732, "largest_force_left_eV_per_angstrom": 0.097, "dopants": {"Sr": {"effective_coordination_number": 5.09, "oxygen_bond_angstrom": 2.502, "share_of_its_oxygens_on_Si": 0.71, "share_of_its_oxygens_on_Hf": 0.5}, "Y": {"effective_coordination_number": 4.63, "oxygen_bond_angstrom": 2.226, "share_of_its_oxygens_on_Si": 0.5, "share_of_its_oxygens_on_Hf": 0.5}}, "Si_O_Si_bridges": 39, "oxygens_on_one_Si": 18, "O_O_bonds": 0}, "structure_from_the_learned_potentials": {"cell_angstrom": [10.5, 10.5, 29.0], "elements": "O O Si O Si Si Si O O O O Si O O O O O O O Si O Si O Si O Si Si O O Si O Si O O O O O Si O O Si O Si Si O O Si O O O O Si Si O O O Si O Si O O O O O O O O Si O Si Si O O O O O Hf O O Hf Hf Hf O O Hf O O O O O Hf O O Hf Hf Hf Hf O O O O O Hf O Hf O O O Hf O O O O O O O Hf Hf Hf Hf Hf O Hf Hf O O O O O O Hf O O Hf O O O Hf O O Hf O O O Sr O Sr Sr O Sr Sr O O Y Y O O O O O Sr", "tags": "10101110010010010110101010010010010000111011101000000100111001110110001011212111111121122221121212111121122121122222111111212111111121111221111111111111111111111", "positions_angstrom": [[3.511, 1.3, 9.821], [4.858, 1.587, 7.478], [5.009, 6.836, 9.384], [4.294, 5.002, 6.557], [0.364, 4.354, 11.471], [0.395, 9.776, 13.534], [2.05, 6.035, 15.882], [9.667, 4.363, 5.961], [8.791, 8.791, 8.104], [1.966, 9.613, 13.116], [9.619, 6.216, 7.624], [8.195, 3.984, 6.582], [4.156, 5.883, 10.362], [8.882, 0.385, 5.01], [7.023, 5.058, 6.226], [10.031, 3.724, 10.23], [2.601, 3.229, 5.745], [10.044, 8.516, 14.035], [7.317, 2.889, 10.4], [2.325, 1.642, 5.846], [0.573, 6.036, 15.35], [7.65, 1.052, 5.856], [10.14, 5.78, 11.85], [9.894, 7.629, 8.361], [4.987, 2.202, 13.44], [5.708, 5.776, 6.814], [1.197, 8.036, 6.085], [7.954, 4.014, 13.042], [0.794, 8.129, 7.682], [0.125, 5.529, 6.531], [5.987, 7.892, 10.173], [8.999, 10.402, 8.11], [2.305, 1.253, 7.449], [2.984, 7.113, 12.347], [0.942, 1.291, 5.103], [7.701, 0.554, 7.408], [5.988, 5.991, 8.401], [3.509, 1.893, 8.356], [7.454, 9.862, 11.41], [8.123, 7.423, 11.79], [3.347, 5.667, 11.769], [0.524, 9.231, 5.232], [6.754, 8.324, 11.564], [4.923, 1.19, 14.717], [9.974, 6.107, 18.545], [8.339, 3.732, 8.179], [9.035, 2.842, 13.232], [3.242, 3.494, 8.365], [4.696, 9.592, 6.922], [5.389, 7.23, 6.152], [7.774, 2.646, 5.803], [4.857, 0.524, 6.22], [4.173, 8.086, 6.829], [8.169, 5.472, 10.088], [3.883, 7.493, 8.323], [3.593, 0.827, 5.237], [8.376, 3.856, 9.781], [2.785, 7.505, 15.687], [9.072, 6.519, 10.868], [1.544, 5.079, 7.191], [6.196, 0.616, 5.322], [10.27, 10.135, 11.966], [7.048, 5.914, 15.032], [10.04, 7.456, 9.949], [0.556, 6.672, 5.464], [9.198, 0.364, 9.702], [1.969, 4.667, 11.473], [10.387, 0.167, 5.59], [2.803, 8.039, 5.969], [2.924, 4.26, 6.96], [8.883, 0.231, 11.335], [10.269, 0.291, 7.2], [4.928, 2.61, 20.783], [8.378, 0.915, 21.209], [6.001, 4.361, 22.166], [6.198, 1.501, 15.679], [1.727, 6.107, 23.143], [4.93, 6.107, 20.763], [9.91, 2.649, 18.515], [1.402, 6.104, 19.458], [6.691, 6.134, 16.945], [6.708, 2.619, 17.372], [4.207, 4.768, 12.793], [8.404, 7.832, 21.19], [9.412, 0.858, 22.921], [7.354, 2.466, 19.42], [7.857, 4.308, 17.455], [6.0, 0.86, 22.174], [8.198, 2.608, 23.268], [3.056, 7.859, 23.105], [6.889, 6.113, 21.548], [4.717, 9.859, 17.499], [5.853, 8.031, 12.83], [1.727, 9.604, 23.147], [3.993, 7.864, 21.254], [6.89, 2.609, 21.549], [3.828, 4.294, 17.44], [8.196, 6.102, 23.264], [0.483, 4.368, 19.993], [0.457, 7.894, 19.868], [1.841, 2.38, 17.465], [9.94, 9.635, 18.329], [9.414, 4.359, 22.908], [0.384, 0.835, 19.938], [8.88, 0.774, 19.215], [3.052, 0.856, 23.094], [10.475, 2.6, 22.205], [7.515, 6.141, 19.497], [6.89, 9.61, 21.552], [8.389, 4.3, 21.145], [2.454, 6.12, 21.267], [8.195, 9.604, 23.274], [10.474, 6.106, 22.208], [10.474, 9.604, 22.216], [5.999, 7.86, 22.175], [0.687, 4.354, 23.981], [3.983, 4.353, 21.261], [3.992, 0.861, 21.281], [3.942, 8.791, 13.146], [8.978, 4.454, 19.17], [3.894, 7.988, 17.392], [4.736, 2.446, 17.948], [9.412, 7.859, 22.917], [8.876, 7.848, 19.135], [3.054, 4.36, 23.093], [2.458, 9.589, 21.283], [3.51, 1.531, 15.481], [4.946, 9.616, 20.727], [5.553, 7.704, 16.366], [8.147, 7.629, 17.224], [1.414, 9.634, 19.444], [2.92, 0.875, 19.446], [0.686, 0.859, 23.99], [3.437, 0.869, 17.464], [4.77, 5.973, 17.897], [3.002, 4.249, 19.35], [2.116, 5.967, 17.549], [1.726, 2.605, 23.141], [0.685, 7.853, 23.988], [7.617, 9.611, 19.556], [1.367, 2.604, 19.46], [2.45, 2.606, 21.296], [8.215, 1.112, 17.259], [2.102, 9.68, 17.516], [0.282, 8.446, 16.301], [4.932, 10.108, 14.399], [9.127, 6.283, 14.075], [6.86, 9.623, 16.258], [0.1, 3.337, 12.735], [2.123, 9.915, 10.554], [2.574, 3.094, 13.762], [9.243, 2.654, 14.807], [5.596, 4.116, 16.273], [6.002, 4.329, 14.04], [10.236, 1.751, 16.384], [4.21, 9.802, 11.579], [3.072, 7.877, 19.329], [0.325, 0.342, 14.782], [8.636, 1.517, 12.311], [2.946, 4.706, 15.563], [5.61, 1.378, 11.132]]}, "structure_after_r2SCAN": {"cell_angstrom": [10.5, 10.5, 29.0], "elements": "O O Si O Si Si Si O O O O Si O O O O O O O Si O Si O Si O Si Si O O Si O Si O O O O O Si O O Si O Si Si O O Si O O O O Si Si O O O Si O Si O O O O O O O O Si O Si Si O O O O O Hf O O Hf Hf Hf O O Hf O O O O O Hf O O Hf Hf Hf Hf O O O O O Hf O Hf O O O Hf O O O O O O O Hf Hf Hf Hf Hf O Hf Hf O O O O O O Hf O O Hf O O O Hf O O Hf O O O Sr O Sr Sr O Sr Sr O O Y Y O O O O O Sr", "tags": "10101110010010010110101010010010010000111011101000000100111001110110001011212111111121122221121212111121122121122222111111212111111121111221111111111111111111111", "positions_angstrom": [[3.488, 1.282, 9.812], [4.858, 1.587, 7.478], [4.987, 6.799, 9.384], [4.294, 5.002, 6.557], [0.355, 4.237, 11.417], [0.35, 9.505, 13.458], [1.989, 5.743, 15.773], [9.667, 4.363, 5.961], [8.791, 8.791, 8.104], [1.923, 9.443, 13.019], [9.619, 6.216, 7.624], [8.195, 3.984, 6.582], [4.128, 5.811, 10.312], [8.882, 0.385, 5.01], [7.023, 5.058, 6.226], [10.02, 3.629, 10.17], [2.601, 3.229, 5.745], [10.067, 8.185, 13.884], [7.315, 2.782, 10.363], [2.325, 1.642, 5.846], [0.522, 5.726, 15.222], [7.65, 1.052, 5.856], [10.15, 5.664, 11.816], [9.894, 7.629, 8.361], [4.898, 1.94, 13.345], [5.708, 5.776, 6.814], [1.197, 8.036, 6.085], [7.949, 3.835, 13.02], [0.794, 8.129, 7.682], [0.125, 5.529, 6.531], [5.98, 7.834, 10.157], [8.999, 10.402, 8.11], [2.305, 1.253, 7.449], [2.979, 6.876, 12.382], [0.942, 1.291, 5.103], [7.701, 0.554, 7.408], [5.988, 5.991, 8.401], [3.509, 1.893, 8.356], [7.434, 9.752, 11.362], [8.117, 7.326, 11.784], [3.342, 5.473, 11.714], [0.524, 9.231, 5.232], [6.752, 8.217, 11.551], [4.834, 0.951, 14.638], [9.876, 5.771, 18.435], [8.339, 3.732, 8.179], [9.049, 2.686, 13.195], [3.242, 3.494, 8.365], [4.696, 9.592, 6.922], [5.389, 7.23, 6.152], [7.774, 2.646, 5.803], [4.857, 0.524, 6.22], [4.173, 8.086, 6.829], [8.163, 5.391, 10.11], [3.883, 7.493, 8.323], [3.593, 0.827, 5.237], [8.364, 3.783, 9.779], [2.707, 7.218, 15.603], [9.084, 6.442, 10.866], [1.544, 5.079, 7.191], [6.196, 0.616, 5.322], [10.227, 9.952, 11.916], [6.933, 5.648, 14.97], [10.025, 7.41, 9.942], [0.556, 6.672, 5.464], [9.201, 0.327, 9.694], [1.957, 4.518, 11.373], [10.387, 0.167, 5.59], [2.803, 8.039, 5.969], [2.924, 4.26, 6.96], [8.865, 0.104, 11.311], [10.269, 0.291, 7.2], [4.79, 2.255, 20.679], [8.231, 0.564, 21.105], [5.859, 4.006, 22.059], [6.137, 1.254, 15.554], [1.584, 5.752, 23.036], [4.799, 5.751, 20.659], [9.778, 2.303, 18.474], [1.292, 5.766, 19.348], [6.582, 5.83, 16.901], [6.603, 2.304, 17.305], [4.204, 4.505, 12.662], [8.263, 7.464, 21.08], [9.269, 0.503, 22.814], [7.207, 2.112, 19.324], [7.776, 3.965, 17.353], [5.857, 0.505, 22.066], [8.055, 2.253, 23.16], [2.914, 7.504, 22.997], [6.747, 5.758, 21.441], [4.622, 9.587, 17.4], [5.834, 7.926, 12.8], [1.584, 9.249, 23.04], [3.858, 7.507, 21.162], [6.748, 2.254, 21.441], [3.738, 4.01, 17.354], [8.053, 5.748, 23.156], [0.363, 4.04, 19.904], [0.337, 7.56, 19.768], [1.674, 2.003, 17.376], [9.837, 9.313, 18.225], [9.271, 4.004, 22.801], [0.26, 0.484, 19.868], [8.763, 0.431, 19.128], [2.91, 0.501, 22.987], [10.333, 2.246, 22.098], [7.389, 5.807, 19.349], [6.748, 9.256, 21.444], [8.242, 3.964, 21.032], [2.323, 5.773, 21.162], [8.053, 9.25, 23.167], [10.332, 5.751, 22.1], [10.331, 9.249, 22.109], [5.857, 7.505, 22.068], [0.544, 3.999, 23.874], [3.847, 3.998, 21.167], [3.861, 0.505, 21.186], [3.876, 8.612, 13.046], [8.875, 4.134, 19.074], [3.785, 7.715, 17.315], [4.61, 2.135, 17.835], [9.27, 7.504, 22.81], [8.774, 7.519, 19.032], [2.912, 4.005, 22.986], [2.33, 9.239, 21.179], [3.426, 1.302, 15.393], [4.816, 9.259, 20.615], [5.466, 7.408, 16.334], [8.083, 7.31, 17.104], [1.303, 9.297, 19.342], [2.797, 0.534, 19.339], [0.544, 0.504, 23.883], [3.313, 0.567, 17.368], [4.667, 5.672, 17.836], [2.872, 3.913, 19.239], [2.021, 5.633, 17.433], [1.583, 2.251, 23.034], [0.543, 7.498, 23.881], [7.503, 9.256, 19.452], [1.234, 2.262, 19.384], [2.32, 2.258, 21.194], [8.106, 0.789, 17.166], [2.014, 9.338, 17.406], [0.193, 8.129, 16.203], [4.822, 9.865, 14.352], [9.03, 6.003, 14.056], [6.753, 9.327, 16.171], [0.092, 3.184, 12.648], [2.064, 9.895, 10.493], [2.517, 2.86, 13.666], [9.307, 2.464, 14.748], [5.515, 3.839, 16.22], [5.943, 4.058, 14.0], [10.144, 1.431, 16.336], [4.132, 9.622, 11.466], [2.943, 7.543, 19.227], [0.214, 0.003, 14.746], [8.623, 1.368, 12.293], [2.909, 4.43, 15.447], [5.592, 1.236, 11.075]]}, "run_times": ["melt and quench of 2 cells with the learned potential PET-MAD, 64 runs (161 atoms): 2,506 to 7,075 s each on 4 vCPUs (AMD EPYC, Intel Xeon).", "r²SCAN relaxation, 128 runs (161 atoms): 135 to 1,122 s each on 16 vCPUs (AMD EPYC, Intel Xeon).", "HSE06 single point, 4 runs (161 atoms): 545 to 1,214 s each on 16 vCPUs (AMD EPYC, Intel Xeon)."]}